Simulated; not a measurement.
{"formula": "Nb3Cr3N", "space_group": "Fd-3m", "property": "surface energy and work function", "of": {"face": "(1 0 0)", "terminations": ["Cr2N2, with 2 Cr at 0.53 Å beneath it as cut", "2 Cr, with Nb at 0.24 Å beneath it as cut"]}, "method": {"name": "r²SCAN on a slab", "program": "dft", "known_error": "In our r²SCAN tests on four faces of Fe and Ni, work functions were 0.25 to 1.0 eV too low, and Fe's mean surface energy matched measurement; other magnets' are untested."}, "notes": ["Those differ slightly, which adds to the error of any difference between the runs, and can by itself fail a check.", "The surface stress is rough: in our test on one face of a metal, it went from 0.8 to 1.9 N/m with the mesh and the thickness.", "The moments are sizes, for each element's outermost atoms, however deep those lie. Each is within a sphere whose radius is about 0.4 of its atom's shortest bond, so a change in that bond at the face changes the value by that alone.", "The cut breaks 27.4 Nb–Cr (2.78 to 2.92 Å), 18.3 Nb–Nb (3.01 to 3.12 Å), 9.1 Cr–Cr (2.45 Å) and 9.1 Nb–N (2.17 Å) bonds per nm², for the two new faces together.", "The slab's two sides differ, so its energy and stress are their means, and any pair of numbers is in the order of the terminations.", "The slab is bare and stoichiometric. A learned potential (PET-OMat) chose its cut and starting positions, from which r²SCAN relaxed it, with its middle held. A reconstruction may have been missed, and no other thickness was tried.", "The remaining notes are on the crystal's structure and ground state.", "r²SCAN can give a metal moments that are too large, or that the real one lacks, and can choose the wrong order.", "r²SCAN puts the magnetic metals Cr, Fe and Co too low in energy beside many of their compounds, so this crystal's energy above the hull may be too high."], "caution": "Some of these results are doubtful; see the notes after them.", "values": {"mean_surface_energy_J_per_m2": 2.78, "work_function_eV": [3.87, 4.18], "mean_tensile_surface_stress_averaged_over_directions_N_per_m": 0.3, "outer_atoms_move_out_from_slab_middle_A": [{"Cr": -0.04, "N": -0.25}, {"Cr": -0.01}], "moment_within_spheres_of_topmost_atoms_μB": [{"Cr": 3.43}, {"Cr": 3.08}], "their_moment_within_spheres_in_the_crystal_μB": [{"Cr": 1.08}, {"Cr": 0.97}]}, "structure": {"origin_choice": 2, "cell": {"a": 11.461}, "sites": [["Nb", "48f", 0.4326, 0.125, 0.125], ["Cr", "16c", 0, 0, 0], ["Cr", "32e", 0.2039, 0.2039, 0.2039], ["N", "16d", 0.5, 0.5, 0.5]], "relaxed_in": "r²SCAN", "starting_structure": "a calculated one from the Materials Project", "slab": {"atoms": 56, "thickness_A": 11.5, "surface_cell": {"a": 8.1, "b": 8.1, "gamma": 90.0}}}, "ground_state": {"method": "r²SCAN", "program": "dft", "energy_above_hull_meV_per_atom": 107, "magnetic_order": "ferrimagnetic"}, "notes_on_the_results": {"notes": ["The slab was started in the crystal's magnetic order, and no other was tried, but the spins of some Cr atoms near a face turned over.", "Another cut of this face gives 2.73 J/m²."]}, "run_times": {"this_property": ["The learned potential PET-OMat, first guess at the structure, which DFT may not use (28 atoms): 6 s on 4 vCPUs (AMD EPYC).", "The learned potential PET-OMat, screening and relaxations of candidate slabs, 4 runs: from 64 s (at most 96 atoms, 1 face) to 2.3 min (at most 113 atoms, 2 faces) on 16 vCPUs, summing to 6.5 min.", "r²SCAN relaxation in a fixed cell (56 atoms, 25 k-points, spin-polarised, cell with vacuum, 8 steps): 32 min on 16 vCPUs (AMD EPYC).", "r²SCAN single point (56 atoms, 49 k-points, spin-polarised, cell with vacuum): 10 min on 16 vCPUs (AMD EPYC).", "r²SCAN single point, 2 runs (28 atoms, spin-polarised): 2.5 min (490 k-points) and 4.6 min (560 k-points) on 16 vCPUs (AMD EPYC).", "r²SCAN relaxation in a fixed cell, 4 runs (spin-polarised, cell with vacuum): from 8.0 min (56 atoms, 25 k-points, 9 steps) to 46 min (84 atoms, 20 k-points, 8 steps) on 16 vCPUs (Intel Xeon), summing to 81 min.", "r²SCAN single point, 5 runs (spin-polarised): from 4.2 min (56 atoms, 49 k-points, cell with vacuum) to 19 min (84 atoms, 35 k-points, cell with vacuum) on 16 vCPUs (Intel Xeon), summing to 43 min.", "Together these used 48 vCPU-hours.", "These runs were for 5 cuts of its faces together."]}}